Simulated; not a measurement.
{"film": "amorphous SiO₂", "guest": "Ta", "charge": "0", "method": "Plane-wave PAW DFT in our DFT code, at Γ, in fixed periodic cells with one added atom of the guest. Many starts were proposed by a learned potential, and r²SCAN found every structure here, with a cutoff of 330 eV, coarse grids and a held total spin. Energies are single points at those structures, with a free spin and the program's search for lower electronic states, in r²SCAN, r²SCAN+rVV10 and PBEsol at 570 eV, and in HSE06 and DD-PBE0 at 510 eV. (The cutoffs are smooth, and the program's warnings quote their upper ends, 10% higher.) Another method may prefer another site, spin or path than r²SCAN's. DD-PBE0 is PBE0 with 1/ε∞ of exact exchange, here 0.47. A full shell with a wide gap was tested for a magnetic state only in r²SCAN. There is no spin–orbit coupling, and no thermal or zero-point term. A cell's highest filled and lowest empty Kohn–Sham levels are given where they lie at the guest, shifted for its images, which can put them outside the gap.", "cells": "The film is modelled by 6 periodic cells, with no surface, which were chosen from 12 for a low energy, a wide gap and few dangling bonds. First the learned potential PET-MAD-S 1.6 quenched them from the melt at a median rate of about 80 K/ps, with springs to keep hot anions from pairing. r²SCAN, in an earlier build of our DFT code, then aged each by keeping whichever of over 100 local disturbances lowered it, and r²SCAN+rVV10 relaxed it to zero stress. This record uses 4 of them.", "check_against_measurements": "This film and charge haven't been checked. In the method's main check, which it missed, singly charged ions' barriers in SiO₂ and As₂Se₃ were about a quarter too low. Six looser comparisons were from 56% too low to 31% too high, and four disputed or doubtful measurements were missed by factors of 2 to 9.", "known_errors": "Cells' barriers scatter by a median 21% of their mean. A missed chain leaves a barrier too high, and a missed site too low. Searched twice as hard from another seed, 11 barriers under 2.8 eV moved by a mean of 7% (37% at worst). Higher ones are usually too high: 11 moved by a mean of 12% (39% at worst), mostly downwards. The RPA, at r²SCAN's structures, differed from 113 full shells' barriers by a mean of 4%, and VASP's r²SCAN from 14 barriers by 1%. In cells four times as large, 9 barriers at charge +1 moved by a mean of 1.4%, and 3 other saddles weren't found again. Real films have rarer and deeper traps, and other defects, than a few small cells do.", "film_alone": {"atoms_in_a_cell": {"O": 72, "Si": 36}, "density_g_per_cm3": 2.24, "r²SCAN_permittivity_at_Γ_as_a_median_of_three_cells": {"static": 3.82, "optical": 2.14}, "gap_at_Γ_eV": {"r²SCAN": 6.39, "r²SCAN+rVV10": 6.27, "PBEsol": 5.66, "HSE06": 7.5, "DD-PBE0": 10.58}}, "definitions": "A cell's barrier is the highest top on the lowest chain of hops found that takes the guest from its lowest site to a site at least 10 Å away, and counts from the lowest site. The search, in r²SCAN, pulled the guest from the low sites in many directions, ran elastic bands between some of them, converged the saddles that mattered, and relaxed to both sides of each. The other methods were run only at the first site and r²SCAN's one or two highest tops, so they can miss their own highest. It's that atom's own barrier, with no field and no other defect. The charge is the whole cell's, and the barrier has no correction for its images. The film's strain energy is that of its atoms as they stand, with the guest taken away, over the untouched film. Its lasting change compares the last site with the first, each emptied and relaxed. Two of the film's atoms count as bonded up to 0.33 Å over their covalent radii's sum, unless both are Si, Ge, B or P and they share two or more N, O or C neighbours. A bond is listed as broken or made only if their distance also changes by over 0.5 Å, and a metal's contacts with metals, Si or Ge aren't listed.", "this_charge's_mean_energy_over_the_stablest_at_mid-gap_eV": {"HSE06": 0.46}, "mean_barrier_eV": {"r²SCAN": 3.71, "r²SCAN+rVV10": 3.68, "PBEsol": 3.52, "HSE06": 3.79, "DD-PBE0": 3.94}, "methods_spread_percent_of_r²SCAN's": 11, "methods_agree_on_the_cells'_order": false, "rates": {"about": "log₁₀ of the rate a second of such a move, from each method's mean barrier, with an assumed prefactor of 10¹³ a second, no field, and the film and the charge unchanged. An error of 0.2 eV is 1.5 powers of ten at 400 °C.", "100 °C": {"r²SCAN": -37.1, "r²SCAN+rVV10": -36.7, "PBEsol": -34.5, "HSE06": -38.2, "DD-PBE0": -40.2, "r²SCAN's_slowest_and_fastest_cells": [-43.5, -29.3]}, "400 °C": {"r²SCAN": -14.8, "r²SCAN+rVV10": -14.6, "PBEsol": -13.4, "HSE06": -15.4, "DD-PBE0": -16.5, "r²SCAN's_slowest_and_fastest_cells": [-18.3, -10.4]}}, "by_cell": {"cell 1": {"search": "8 paths that a learned potential proposed, 662 pulls (246 of them drawing together atoms of the film that had lost a bond) and 16 bands met 305 sites and 56 converged saddles, in 24,851 force calls, of which the last 7,556 gained little or nothing.", "barrier_eV": {"r²SCAN": 3.4, "r²SCAN+rVV10": 3.36, "PBEsol": 3.43, "HSE06": 3.47, "DD-PBE0": 3.39}, "r²SCAN": {"lowest_site": {"film's_bonds_changed": {"broken": {"Si–O": 5}, "made": {"Si–O": 1, "Si–Si": 1}}, "neighbours_Å": "O 1.88, O 1.90, O 1.93, O 1.94, Si 2.51", "cell's_moment_μB": 1.0, "guest's_Hirshfeld_moment_μB": 0.15, "highest_filled_level": {"over_the_film's_valence_edge_eV": 3.48, "share_on_the_guest": 0.12}, "lowest_empty_level": {"over_the_film's_valence_edge_eV": 4.88, "share_on_the_guest": 0.24}, "film's_strain_energy_eV": 17.07, "atoms_within_3.6_Å_of_the_guest_xyz": "O 0.87 0.58 -1.57; O 0.78 -1.63 0.57; O -1.71 -0.88 0.01; O 1.37 0.69 1.18; Si -0.71 2.14 1.11; Si 2.50 0.78 -1.66; Si -2.31 -1.90 1.13; Si 0.47 -2.80 1.62; Si 2.71 1.59 1.14; O -1.14 -2.86 1.74; O -1.66 2.06 -2.37; O 3.13 1.65 -0.44; O 3.13 -0.69 -1.60"}, "highest_top": {"distance_from_the_lowest_site_Å": 5.0, "film's_bonds_changed_since_then": {"broken": {"Si–O": 3, "Si–Si": 1}, "made": {"Si–O": 5}}, "neighbours_Å": "O 1.95, O 1.99, Si 2.27, O 2.38", "guest's_Bader_charge_e": 1.51, "cell's_moment_μB": 1.0, "guest's_Hirshfeld_moment_μB": 0.59, "highest_filled_level": {"over_the_film's_valence_edge_eV": 4.54, "share_on_the_guest": 0.48}, "lowest_empty_level": {"over_the_film's_valence_edge_eV": 5.75, "share_on_the_guest": 0.47}, "film's_strain_energy_eV": 10.77, "atoms_within_3.6_Å_of_the_guest_xyz": "O -0.68 1.69 -0.69; O -1.12 -1.63 -0.23; Si 1.14 -0.82 -1.78; O 0.69 -1.70 1.51; Si -0.46 -2.67 0.79; O 2.84 0.99 0.31; O -2.51 -0.39 1.85; Si -2.11 2.36 -0.90; O -1.53 1.85 2.33; O 0.32 -1.42 -3.08; O 2.16 0.02 2.68; O 2.72 -0.43 -2.08; Si -2.87 1.18 1.74; O -3.10 1.74 0.25; Si 1.53 -1.44 2.88"}, "hops": [{"top_eV": 2.83, "neighbours_at_the_top_Å": "O 1.89, O 2.00, O 2.24, O 2.33, Si 2.35, O 2.40", "next_site_eV": 0.24, "neighbours_there_Å": "O 1.90, O 1.92, O 2.31, Si 2.55, Si 2.57, O 2.81", "guest_moves_Å": 2.6, "film's_largest_move_Å": 2.4, "lesser_sites_passed": 4}, {"top_eV": 2.93, "neighbours_at_the_top_Å": "O 1.76, O 2.03, O 2.39, Si 2.62, Si 2.64, Si 2.71", "next_site_eV": 1.14, "neighbours_there_Å": "O 1.83, O 2.02, O 2.17, Si 2.59, Si 2.68", "guest_moves_Å": 0.6, "film's_largest_move_Å": 1.8}, {"top_eV": 3.12, "neighbours_at_the_top_Å": "O 1.88, O 2.07, O 2.26, Si 2.39, O 2.68, O 2.77", "next_site_eV": 1.08, "neighbours_there_Å": "O 1.88, O 1.92, O 1.96, O 2.44, Si 2.52", "guest_moves_Å": 1.9, "film's_largest_move_Å": 2.5, "lesser_sites_passed": 2}, {"top_eV": 3.4, "neighbours_at_the_top_Å": "O 1.95, O 1.99, Si 2.27, O 2.38", "next_site_eV": 1.2, "neighbours_there_Å": "O 1.72, O 1.93, O 2.34, Si 2.57, O 2.69", "guest_moves_Å": 4.6, "film's_largest_move_Å": 2.4, "lesser_sites_passed": 11}, {"top_eV": 2.97, "top_is": "the highest point of a pull or a band, as no saddle converged", "neighbours_at_the_top_Å": "O 1.90, O 1.93, O 2.41, O 2.60, Si 2.69", "next_site_eV": 1.36, "neighbours_there_Å": "O 1.90, O 1.91, Si 2.54", "guest_moves_Å": 1.2, "film's_largest_move_Å": 1.9}, {"top_eV": 3.0, "top_is": "the highest point of a pull or a band, as no saddle converged", "neighbours_at_the_top_Å": "O 1.89, O 2.12, O 2.34, Si 2.37", "next_site_eV": 1.04, "neighbours_there_Å": "O 1.85, O 1.86, O 1.89, Si 2.55", "guest_moves_Å": 3.6, "film's_largest_move_Å": 2.4, "lesser_sites_passed": 8}], "film's_bonds_changed_at_the_end": {"broken": {"Si–O": 4, "Si–Si": 1}, "made": {"Si–O": 5}}, "lasting_change_in_the_film_eV": -8.33}}, "cell 2": {"search": "9 paths that a learned potential proposed, 350 pulls (130 of them drawing together atoms of the film that had lost a bond) and 15 bands met 286 sites and 47 converged saddles, in 18,527 force calls, of which the last 7,571 gained little or nothing.", "barrier_eV": {"r²SCAN": 4.19, "r²SCAN+rVV10": 4.17, "PBEsol": 3.88, "HSE06": 4.18, "DD-PBE0": 4.17}, "r²SCAN": {"lowest_site": {"film's_bonds_changed": {"broken": {"Si–O": 3}}, "neighbours_Å": "O 1.86, O 1.86, O 1.91, Si 2.53", "guest's_Bader_charge_e": 1.97, "cell's_moment_μB": 1.0, "guest's_Hirshfeld_moment_μB": 0.41, "highest_filled_level": {"over_the_film's_valence_edge_eV": 3.73, "share_on_the_guest": 0.34}, "lowest_empty_level": {"over_the_film's_valence_edge_eV": 5.04, "share_on_the_guest": 0.35}, "film's_strain_energy_eV": 13.45, "atoms_within_3.6_Å_of_the_guest_xyz": "O 0.01 0.35 1.83; O -1.48 -0.99 -0.55; O 0.75 1.00 -1.44; Si 1.51 -2.01 0.28; O 1.02 -2.64 -1.22; Si -0.40 -0.39 3.22; Si -2.31 -1.66 -1.74; Si 1.90 1.21 -2.54"}, "highest_top": {"distance_from_the_lowest_site_Å": 3.1, "film's_bonds_changed_since_then": {"made": {"Si–O": 3}}, "neighbours_Å": "O 2.21, O 2.27, O 2.31, Si 2.34, O 2.47, O 2.53", "guest's_Bader_charge_e": 0.95, "cell's_moment_μB": 1.0, "guest's_Hirshfeld_moment_μB": 0.81, "highest_filled_level": {"over_the_film's_valence_edge_eV": 4.63, "share_on_the_guest": 0.58}, "lowest_empty_level": {"over_the_film's_valence_edge_eV": 6.25, "share_on_the_guest": 0.5}, "film's_strain_energy_eV": 4.73, "atoms_within_3.6_Å_of_the_guest_xyz": "O -1.56 1.54 0.29; O -1.74 -0.90 1.15; O 0.48 -2.09 0.86; Si -0.94 -2.14 -0.19; O 2.03 0.85 -1.12; O -0.20 1.74 -1.82; Si -1.77 0.59 1.73; Si -1.64 2.23 -1.16; Si 1.31 2.28 -1.49; O 1.19 3.06 -0.09; O -0.19 -2.95 -1.48; O -1.07 0.83 3.18; Si 3.26 -0.22 -1.37"}, "hops": [{"top_eV": 2.93, "neighbours_at_the_top_Å": "O 1.87, O 2.17, O 2.21, Si 2.54", "next_site_eV": 1.67, "neighbours_there_Å": "O 1.84, O 2.05, O 2.32, Si 2.70, Si 2.74", "guest_moves_Å": 1.6, "film's_largest_move_Å": 1.8, "lesser_sites_passed": 4}, {"top_eV": 3.11, "neighbours_at_the_top_Å": "O 1.88, O 2.30, Si 2.49, Si 2.61, O 2.64, O 2.64, O 2.85", "next_site_eV": 1.72, "neighbours_there_Å": "O 1.88, O 1.92, Si 2.56, Si 2.57", "guest_moves_Å": 1.4, "film's_largest_move_Å": 1.3}, {"top_eV": 4.19, "neighbours_at_the_top_Å": "O 2.21, O 2.27, O 2.31, Si 2.34, O 2.47, O 2.53", "next_site_eV": 0.95, "neighbours_there_Å": "O 1.88, O 1.88, O 1.89, Si 2.55", "guest_moves_Å": 2.3, "film's_largest_move_Å": 2.8, "lesser_sites_passed": 4}, {"top_eV": 3.48, "neighbours_at_the_top_Å": "O 1.96, O 2.10, O 2.17, O 2.19, Si 2.58", "next_site_eV": 1.83, "neighbours_there_Å": "O 1.85, O 1.96, O 2.25, Si 2.59, O 2.67, Si 2.67", "guest_moves_Å": 2.7, "film's_largest_move_Å": 2.1, "lesser_sites_passed": 5}, {"top_eV": 3.04, "neighbours_at_the_top_Å": "O 1.85, O 1.98, O 2.24, O 2.41, Si 2.53, Si 2.69", "next_site_eV": 0.63, "neighbours_there_Å": "O 1.88, O 1.88, O 1.99, O 2.06, Si 2.48", "guest_moves_Å": 2.4, "film's_largest_move_Å": 2.7, "lesser_sites_passed": 2}, {"top_eV": 3.95, "top_is": "the highest point of a pull or a band, as no saddle converged", "neighbours_at_the_top_Å": "O 1.87, O 2.04, O 2.07, O 2.30, Si 2.62", "next_site_eV": 3.17, "neighbours_there_Å": "O 1.96, O 2.17, O 2.22, O 2.45, Si 2.59, O 2.68", "guest_moves_Å": 3.3, "film's_largest_move_Å": 2.5, "lesser_sites_passed": 3}], "film's_bonds_changed_at_the_end": {"broken": {"Si–O": 1}, "made": {"Si–O": 3}}, "lasting_change_in_the_film_eV": 0.0}}, "cell 3": {"search": "10 paths that a learned potential proposed, 550 pulls (198 of them drawing together atoms of the film that had lost a bond) and 20 bands met 332 sites and 59 converged saddles, in 24,829 force calls, of which the last 7,694 gained little or nothing.", "barrier_eV": {"r²SCAN": 4.12, "r²SCAN+rVV10": 4.09, "PBEsol": 3.73, "HSE06": 4.23, "DD-PBE0": 4.5}, "r²SCAN": {"lowest_site": {"film's_bonds_changed": {"broken": {"Si–O": 2}}, "neighbours_Å": "O 1.91, O 1.94, O 2.54, Si 2.55, Si 2.56, O 2.96", "guest's_Bader_charge_e": 1.73, "cell's_moment_μB": 1.0, "guest's_Hirshfeld_moment_μB": 0.81, "highest_filled_level": {"over_the_film's_valence_edge_eV": 2.94, "share_on_the_guest": 0.72}, "lowest_empty_level": {"over_the_film's_valence_edge_eV": 4.95, "share_on_the_guest": 0.64}, "film's_strain_energy_eV": 10.18, "atoms_within_3.6_Å_of_the_guest_xyz": "O 1.26 0.08 -1.43; O -1.17 -0.24 1.52; O -1.41 2.09 0.29; Si 1.54 1.32 1.54; Si 0.74 -2.16 1.16; O -2.82 0.21 -0.85; O 0.40 2.30 2.26; Si -2.55 1.83 -0.84; Si -1.14 2.60 1.85; Si 2.70 -0.45 -2.01; O 0.25 -3.45 0.27; Si -2.05 0.13 2.80; O 2.21 0.35 2.68; O 2.35 -2.13 1.59"}, "highest_top": {"distance_from_the_lowest_site_Å": 10.4, "film's_bonds_changed_since_then": {"broken": {"Si–O": 1}, "made": {"Si–O": 2}}, "neighbours_Å": "O 1.82, O 2.20, O 2.42, Si 2.64", "guest's_Bader_charge_e": 1.36, "cell's_moment_μB": 1.0, "guest's_Hirshfeld_moment_μB": 0.78, "highest_filled_level": {"over_the_film's_valence_edge_eV": 3.42, "share_on_the_guest": 0.49}, "lowest_empty_level": {"over_the_film's_valence_edge_eV": 4.87, "share_on_the_guest": 0.47}, "film's_strain_energy_eV": 9.18, "atoms_within_3.6_Å_of_the_guest_xyz": "O -0.95 -1.54 -0.20; O 1.27 1.11 -1.40; O -1.78 1.64 0.12; Si 2.04 -1.55 0.65; Si -2.06 0.88 1.71; Si 2.59 -0.02 -1.38; Si -2.00 -1.98 1.01; O -2.68 -0.66 1.61; O -0.65 2.63 -2.02; Si 0.95 2.71 -1.80; O 3.10 -1.36 -0.59; O -1.24 1.08 3.13; O 1.61 -3.14 0.54; Si -1.99 2.76 -1.09"}, "hops": [{"top_eV": 3.9, "top_is": "the highest point of a pull or a band, as no saddle converged", "neighbours_at_the_top_Å": "O 1.97, O 2.11, O 2.43, Si 2.55, O 2.72", "next_site_eV": 1.94, "neighbours_there_Å": "O 1.85, O 1.91, O 2.54, Si 2.56, Si 2.58, O 2.94", "guest_moves_Å": 2.6, "film's_largest_move_Å": 2.0, "lesser_sites_passed": 3}, {"top_eV": 3.61, "neighbours_at_the_top_Å": "O 1.89, O 1.89, O 2.17, Si 2.42, Si 2.54", "next_site_eV": 0.6, "neighbours_there_Å": "O 1.88, O 1.93, O 2.16, Si 2.57, O 2.85", "guest_moves_Å": 3.6, "film's_largest_move_Å": 1.5, "lesser_sites_passed": 5}, {"top_eV": 3.57, "neighbours_at_the_top_Å": "O 1.90, O 1.91, O 2.17, Si 2.71, Si 2.81", "next_site_eV": 2.19, "neighbours_there_Å": "O 1.89, O 1.92, O 1.93, Si 2.67, O 2.92, Si 2.96", "guest_moves_Å": 1.7, "film's_largest_move_Å": 1.3, "lesser_sites_passed": 2}, {"top_eV": 3.79, "neighbours_at_the_top_Å": "O 1.93, O 2.23, O 2.43, Si 2.50", "next_site_eV": 1.81, "neighbours_there_Å": "O 1.89, O 1.90, Si 2.67, Si 2.68", "guest_moves_Å": 2.2, "film's_largest_move_Å": 1.6, "lesser_sites_passed": 5}, {"top_eV": 3.28, "neighbours_at_the_top_Å": "O 1.89, O 2.11, Si 2.33, O 2.92", "next_site_eV": 1.44, "neighbours_there_Å": "O 1.87, O 1.89, Si 2.56, Si 2.59, O 2.87", "guest_moves_Å": 2.6, "film's_largest_move_Å": 2.0, "lesser_sites_passed": 4}, {"top_eV": 4.12, "neighbours_at_the_top_Å": "O 1.82, O 2.20, O 2.42, Si 2.64", "next_site_eV": 2.49, "neighbours_there_Å": "O 1.87, O 1.90, Si 2.47, Si 2.62", "guest_moves_Å": 1.8, "film's_largest_move_Å": 1.7, "lesser_sites_passed": 2}], "film's_bonds_changed_at_the_end": {"broken": {"Si–O": 2}, "made": {"Si–O": 2, "Si–Si": 1}}, "lasting_change_in_the_film_eV": 0.0}}, "cell 4": {"search": "11 paths that a learned potential proposed, 865 pulls (303 of them drawing together atoms of the film that had lost a bond) and 34 bands met 431 sites and 81 converged saddles, in 36,900 force calls, of which the last 3,426 gained little or nothing.", "barrier_eV": {"r²SCAN": 3.13, "r²SCAN+rVV10": 3.09, "PBEsol": 3.04, "HSE06": 3.29, "DD-PBE0": 3.71}, "r²SCAN": {"lowest_site": {"film's_bonds_changed": {"broken": {"Si–O": 3}, "made": {"Si–Si": 1}}, "neighbours_Å": "O 1.91, O 1.93, O 1.94, Si 2.49, Si 2.64", "guest's_Bader_charge_e": 2.22, "cell's_moment_μB": 1.0, "guest's_Hirshfeld_moment_μB": 0.41, "highest_filled_level": {"over_the_film's_valence_edge_eV": 3.68, "share_on_the_guest": 0.34}, "lowest_empty_level": {"over_the_film's_valence_edge_eV": 4.93, "share_on_the_guest": 0.34}, "film's_strain_energy_eV": 14.46, "atoms_within_3.6_Å_of_the_guest_xyz": "O -1.37 -1.01 0.86; O -0.42 1.85 -0.36; O 0.35 -0.73 -1.76; Si 1.20 0.42 2.14; Si 2.44 -0.89 0.47; Si 0.63 3.05 -0.66; O 2.10 2.39 -0.49; Si 1.00 -2.02 -2.46; O 2.68 -0.31 2.04; Si -2.44 -2.22 0.86; O 2.50 -2.53 0.51"}, "highest_top": {"distance_from_the_lowest_site_Å": 1.4, "film's_bonds_changed_since_then": {"made": {"Si–O": 1}}, "neighbours_Å": "O 1.80, O 1.94, Si 2.41", "guest's_Bader_charge_e": 1.63, "cell's_moment_μB": 1.0, "guest's_Hirshfeld_moment_μB": 0.92, "highest_filled_level": {"over_the_film's_valence_edge_eV": 3.2, "share_on_the_guest": 0.68}, "lowest_empty_level": {"over_the_film's_valence_edge_eV": 4.7, "share_on_the_guest": 0.43}, "film's_strain_energy_eV": 11.62, "atoms_within_3.6_Å_of_the_guest_xyz": "O 0.88 0.46 -1.50; O -0.76 -1.55 0.89; Si 1.93 0.02 1.44; Si 1.58 2.05 -0.73; O 2.35 -1.82 -1.33; Si -1.40 -3.02 0.84; O 3.13 1.50 -0.57; O -0.83 2.35 -2.50; O 3.27 -0.79 1.08; O -2.98 -0.41 1.93; O 1.93 0.62 2.94"}, "hops": [{"top_eV": 3.13, "neighbours_at_the_top_Å": "O 1.80, O 1.94, Si 2.41", "next_site_eV": 1.79, "neighbours_there_Å": "O 1.71, O 2.34, Si 2.50, O 2.55, Si 2.59", "guest_moves_Å": 2.5, "film's_largest_move_Å": 2.1, "lesser_sites_passed": 3}, {"top_eV": 3.07, "neighbours_at_the_top_Å": "O 1.76, O 1.90, O 2.53, Si 2.57, Si 2.72", "next_site_eV": 0.82, "neighbours_there_Å": "O 1.86, O 1.91, Si 2.54, Si 2.68", "guest_moves_Å": 1.0, "film's_largest_move_Å": 1.9, "lesser_sites_passed": 1}, {"top_eV": 2.58, "neighbours_at_the_top_Å": "O 2.02, O 2.15, O 2.19, O 2.22, Si 2.45, Si 2.46, O 2.56", "next_site_eV": 0.99, "neighbours_there_Å": "O 1.86, O 1.86, Si 2.59, Si 2.64", "guest_moves_Å": 3.1, "film's_largest_move_Å": 1.6, "lesser_sites_passed": 4}, {"top_eV": 2.83, "neighbours_at_the_top_Å": "O 1.96, O 2.03, O 2.26, O 2.33, Si 2.45, Si 2.58, O 2.81", "next_site_eV": 1.18, "neighbours_there_Å": "O 1.90, O 1.93, Si 2.48, Si 2.54, O 2.55", "guest_moves_Å": 3.0, "film's_largest_move_Å": 1.9, "lesser_sites_passed": 6}, {"top_eV": 2.78, "neighbours_at_the_top_Å": "O 1.90, O 2.16, O 2.28, Si 2.51, Si 2.53, O 2.62", "next_site_eV": 0.84, "neighbours_there_Å": "O 1.95, O 1.96, O 2.18, O 2.29, Si 2.58, Si 2.69", "guest_moves_Å": 1.4, "film's_largest_move_Å": 1.3, "lesser_sites_passed": 1}, {"top_eV": 2.83, "neighbours_at_the_top_Å": "O 1.86, O 2.18, O 2.24, Si 2.49, Si 3.01", "next_site_eV": 2.0, "neighbours_there_Å": "O 1.88, O 2.19, Si 2.48", "guest_moves_Å": 2.3, "film's_largest_move_Å": 1.4, "lesser_sites_passed": 1}], "film's_bonds_changed_at_the_end": {"broken": {"Si–O": 1, "Si–Si": 1}, "made": {"Si–O": 3}}, "lasting_change_in_the_film_eV": 0.0}}}, "run_times": ["further relaxations at one charge, in r²SCAN at the searches' cutoff, in our DFT code, 4 runs (109 atoms): 155 to 174 s each on one H100.", "a stretch of the search for hops, in r²SCAN at the searches' cutoff, in our DFT code, 12 runs (109 atoms): 725 to 4,282 s each on one H100.", "searches for saddles and their ends with a learned potential, and not DFT, 8 runs (109 atoms): 788 to 1,145 s each on one shared H100.", "saddles from proposed paths, in r²SCAN at the searches' cutoff, in our DFT code, 4 runs (109 atoms): 553 to 645 s each on one H100.", "bands that could complete a lower chain, in r²SCAN at the searches' cutoff, in our DFT code, 3 runs (109 atoms): 54 to 131 s each on one H100.", "single points in r²SCAN, with the search for lower states, in our DFT code, 13 runs (108 to 109 atoms): 48 to 2,226 s each on 8 vCPUs (AMD EPYC 9755).", "single points in r²SCAN, then r²SCAN+rVV10, then PBEsol, with the search for lower states, in our DFT code, 9 runs (109 atoms): 189 to 427 s each on 8 vCPUs (AMD EPYC 9755).", "single points in HSE06, then DD-PBE0, with the search for lower states, in our DFT code, 9 runs (109 atoms): 25 to 53 s each on one H100.", "relaxations of the film with the guest taken out, in r²SCAN at the searches' cutoff, in our DFT code, 4 runs (108 atoms): 273 to 377 s each on 4 vCPUs (AMD EPYC 9755)."]}